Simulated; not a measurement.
{"formula": "Ca4Ag3Au", "space_group": "P4/mmm", "property": "plasma frequency and Fermi velocity", "method": {"name": "r²SCAN", "program": "The DFT code and BoltzTraP2 26.3.1", "known_error": "In our tests on 28 metals, its plasma frequencies missed the measured ones by 13% in the median and were mostly too high, most of all in the magnets Fe and FeSn, at 1.7 and 2.6 times the measured."}, "notes": ["BoltzTraP2 interpolated the bands from 1710 irreducible k-points. The sums over the Fermi surface are at 300 K, without spin–orbit coupling. The plasma frequency is Drude's, unscreened. All electrons are taken to have one mean free path λ, which isn't calculated. Correlations that make electrons heavier are left out."], "caution": "The crystal's structure or ground state is in some doubt; see the notes after the results.", "structure": {"cell": {"a": 3.674, "c": 14.585}, "sites": [["Ca", "2g", 0, 0, 0.1264], ["Ca", "2g", 0, 0, 0.3807], ["Ag", "1c", 0.5, 0.5, 0], ["Ag", "2h", 0.5, 0.5, 0.2515], ["Au", "1d", 0.5, 0.5, 0.5]], "relaxed_in": "r²SCAN", "starting_structure": "a calculated one from the Alexandria database"}, "values": {"plasma_frequency_eV": 6.05, "rms_fermi_velocity_1e5_m_per_s": 6.77, "resistivity_times_mean_free_path_1e-16_ohm_m2": 10.3, "lowest_plasma_frequency_eV": 5.98, "highest_plasma_frequency_eV": 6.2, "resistivity_times_mean_free_path_along_best_axis_1e-16_ohm_m2": 10.2, "resistivity_times_mean_free_path_along_worst_axis_1e-16_ohm_m2": 10.5}, "ground_state": {"method": "r²SCAN", "program": "dft", "energy_above_hull_meV_per_atom": 32, "magnetic_order": "none"}, "notes_on_the_results": {"notes": ["The plasma frequency is 5.98 eV in the ab plane and 6.20 along c, with a root mean square of 6.05. On their own k-mesh, these sums have 0.75 states per eV and atom at the Fermi level.", "The resistivity times λ is 10.2 × 10⁻¹⁶ Ω m² in the ab plane and 10.5 along c, with a harmonic mean of 10.3.", "The remaining notes are on the crystal's structure and ground state.", "Another structure of this formula, one from OQMD in space group Pmm2, lies 30 meV per atom below the crystal."]}, "run_times": {"this_property": ["r²SCAN single point with band energies, 2 runs (8 atoms, 256 k-points): 28 s (bands at 56 k-points) and 29 s (bands at 110 k-points) on 4 vCPUs (Intel Xeon).", "r²SCAN single point with band energies, 8 runs (8 atoms, 256 k-points): from 9 s (bands at 275 k-points) to 42 s (bands at 670 k-points) on 16 vCPUs, summing to 2.5 min.", "BoltzTraP2, band interpolation and Boltzmann transport, 5 runs (8 atoms, 9 bands): from 20 s (275 irreducible k-points) to 47 s (1,710 irreducible k-points) on 4 vCPUs (AMD EPYC), summing to 2.3 min.", "Together these used 53 vCPU-minutes."]}}